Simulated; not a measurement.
{"formula": "Ga2Se3", "space_group": "Cc", "property": "the gap and the moments in a hybrid functional", "method": {"name": "a hybrid functional, starting from the crystal as relaxed in r²SCAN", "program": "dft", "settings": {"hybrid": "PBE0"}, "run_in": "PBE0", "as_run": ["The DFT code calculated the crystal as relaxed in r²SCAN, with no atom moved, in PBE0, which has 25% exact exchange at every range, with the rest of exchange and correlation from PBE."], "in_general": "Bands and any moments are made self-consistent in the hybrid from the ground state's magnetic order, with atoms held and without spin–orbit coupling. The less a crystal screens, the more exact exchange it needs. In our tests against 125 nonmagnetic solids' measured gaps, HSE06 was mostly nearer where PBE0 gave under 5 eV, which averaged 0.5 too wide. PBE0 was nearer above. Beyond 6.5 eV both fell short. The DFT code gives the levels and the moments, and our own scripts find the band edges among them."}, "notes": ["The DFT code calculated the crystal as relaxed in r²SCAN, with no atom moved, in PBE0, which has 25% exact exchange at every range, with the rest of exchange and correlation from PBE."], "values": {"band_gap_by_PBE0_in_eV": 2.75}, "structure": {"cell": {"a": 6.727, "b": 11.829, "c": 6.696, "beta": 108.6}, "sites": [["Ga", "4a", 0, 0.085, 0], ["Ga", "4a", 0.032, 0.2514, 0.5036], ["Se", "4a", 0.1342, 0.4146, 0.3631], ["Se", "4a", 0.145, 0.2565, 0.8898], ["Se", "4a", 0.1617, 0.0782, 0.3849]], "relaxed_in": "r²SCAN", "starting_structure": "a measured one from the Crystallography Open Database"}, "notes_on_the_results": {"notes": ["Band gap (PBE0): 2.75 eV, direct, at Γ. r²SCAN's own gap is 1.62 eV, and direct."]}, "run_times": {"this_calculation": ["PBE0 single point with band energies (10 atoms, 36 k-points, bands at 3 k-points): 43 s on 16 vCPUs (AMD EPYC)."]}}